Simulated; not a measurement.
{"formula": "NH4HS2O7", "space_group": "P2_1/c", "property": "electric field gradients and quadrupole couplings", "method": {"name": "r²SCAN+rVV10", "program": "dft", "known_error": "In our tests on 74 crystals, 83 quadrupole couplings of various elements lay typically 10% from the measured ones, and within 25% four times in five, though small ones can be far off."}, "notes": ["The gradients are for atoms at rest. Vzz is the tensor's principal value of largest size. A coupling is the size of eQVzz/h, for the isotope's tabulated quadrupole moment Q (Stone, IAEA, INDC(NDS)-0833, 2021). A site's number counts its element's sites in the structure's order.", "Our tests had no ²H, and no ¹⁴N in a molecule. Where water or a CH₃, NH₃ or NH₄ group turns, a measured coupling is an average, and can be far smaller.", "The remaining notes are on the crystal's structure and ground state.", "In a crystal of molecules, the gap in r²SCAN+rVV10 was typically 35 to 45% narrower than by G₀W₀ in our tests."], "caution": "Some of these results are doubtful; see the notes after them.", "values": {"sites": {"N": {"Vzz_1e21_V_per_m2": 0.16, "asymmetry": 0.96, "Vzz_axis": "at 17° to the line to its nearest atom, an H", "isotope": "14N", "quadrupole_coupling_size_MHz": 0.079, "highest_NQR_line_MHz": 0.079}, "H1": {"Vzz_1e21_V_per_m2": 3.02, "asymmetry": 0.02, "isotope": "2H", "quadrupole_coupling_size_MHz": 0.208, "highest_NQR_line_MHz": 0.157}, "H2": {"Vzz_1e21_V_per_m2": 3.08, "asymmetry": 0.01, "isotope": "2H", "quadrupole_coupling_size_MHz": 0.213, "highest_NQR_line_MHz": 0.16}, "H3": {"Vzz_1e21_V_per_m2": 3.01, "asymmetry": 0.02, "isotope": "2H", "quadrupole_coupling_size_MHz": 0.208, "highest_NQR_line_MHz": 0.157}, "H4": {"Vzz_1e21_V_per_m2": 3.18, "asymmetry": 0.01, "isotope": "2H", "quadrupole_coupling_size_MHz": 0.219, "highest_NQR_line_MHz": 0.165}, "H5": {"Vzz_1e21_V_per_m2": 2.2, "asymmetry": 0.18, "isotope": "2H", "quadrupole_coupling_size_MHz": 0.152, "highest_NQR_line_MHz": 0.121}, "S1": {"Vzz_1e21_V_per_m2": 8.62, "asymmetry": 0.14, "isotope": "33S", "quadrupole_coupling_size_MHz": 14.5, "highest_NQR_line_MHz": 7.26}, "S2": {"Vzz_1e21_V_per_m2": -7.78, "asymmetry": 0.73, "isotope": "33S", "quadrupole_coupling_size_MHz": 13.0, "highest_NQR_line_MHz": 7.08}, "O1": {"Vzz_1e21_V_per_m2": 12.8, "asymmetry": 0.18, "isotope": "17O", "quadrupole_coupling_size_MHz": 7.92, "highest_NQR_line_MHz": 2.36}, "O2": {"Vzz_1e21_V_per_m2": 12.6, "asymmetry": 0.21, "isotope": "17O", "quadrupole_coupling_size_MHz": 7.78, "highest_NQR_line_MHz": 2.32}, "O3": {"Vzz_1e21_V_per_m2": 13.2, "asymmetry": 0.21, "isotope": "17O", "quadrupole_coupling_size_MHz": 8.19, "highest_NQR_line_MHz": 2.44}, "O4": {"Vzz_1e21_V_per_m2": 12.2, "asymmetry": 0.11, "isotope": "17O", "quadrupole_coupling_size_MHz": 7.54, "highest_NQR_line_MHz": 2.25}, "O5": {"Vzz_1e21_V_per_m2": 16.4, "asymmetry": 0.79, "isotope": "17O", "quadrupole_coupling_size_MHz": 10.1, "highest_NQR_line_MHz": 2.77}, "O6": {"Vzz_1e21_V_per_m2": 12.0, "asymmetry": 0.1, "isotope": "17O", "quadrupole_coupling_size_MHz": 7.42, "highest_NQR_line_MHz": 2.22}, "O7": {"Vzz_1e21_V_per_m2": 14.7, "asymmetry": 0.77, "isotope": "17O", "quadrupole_coupling_size_MHz": 9.13, "highest_NQR_line_MHz": 2.51}}}, "structure": {"cell": {"a": 7.222, "b": 10.592, "c": 8.425, "beta": 106.75}, "sites": [["N", "4e", 0.1677, 0.2064, 0.0354], ["H", "4e", 0.086, 0.2569, 0.6056], ["H", "4e", 0.0855, 0.1477, 0.9463], ["H", "4e", 0.2145, 0.2207, 0.4769], ["H", "4e", 0.2832, 0.1592, 0.1103], ["H", "4e", 0.3909, 0.5472, 0.2135], ["S", "4e", 0.1826, 0.5581, 0.8895], ["S", "4e", 0.4137, 0.6041, 0.6702], ["O", "4e", 0.0176, 0.6268, 0.7896], ["O", "4e", 0.1939, 0.0726, 0.3471], ["O", "4e", 0.2263, 0.5866, 0.0647], ["O", "4e", 0.2356, 0.6018, 0.5413], ["O", "4e", 0.3753, 0.6263, 0.8465], ["O", "4e", 0.4397, 0.194, 0.8301], ["O", "4e", 0.4946, 0.032, 0.1839]], "relaxed_in": "r²SCAN+rVV10", "starting_structure": "a calculated one from the Materials Project"}, "ground_state": {"method": "r²SCAN+rVV10", "program": "dft", "energy_above_hull_meV_per_atom": 4, "magnetic_order": "none"}, "notes_on_the_results": {"notes": ["By Löwdin's projections, N's p orbital along the axis of Vzz holds 1.40 electrons, and the two across it 1.41 each on average. These counts move charge from anions to cations, so they compare only between sites with like neighbours, and to about 0.03 electron. In our tests an imbalance of under 0.2 electron followed the gradient poorly.", "Where the asymmetry is near 1, Vzz's sign and axis say little."]}, "run_times": {"this_property": ["r²SCAN+rVV10 single point with electric field gradients (60 atoms, 60 k-points): 17 s on 16 vCPUs (AMD EPYC).", "r²SCAN+rVV10 single point (60 atoms, 60 k-points): 24 s on 16 vCPUs (AMD EPYC).", "Together these used 11 vCPU-minutes."]}}